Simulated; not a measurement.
{"stack_from_the_bottom_up": "PtSi(010) | 4 atomic planes of Ru(0001) | PtSi(010)", "subject": "The electrical resistance and the adhesion of a thin crystalline layer between two conductors, as at the floor of a via in a chip's wiring.", "series": ["Conductors on both sides of 4 atomic planes of Ru(0001) (what changes is the conductor, and with it the match of the lattices)", "Liners between two crystals of PtSi(010) (what changes is the liner, which is one sheet, a film of about 1 nm, or a few such films)"], "method": {"structure": "Plane-wave PAW r²SCAN in our DFT code, at 0 K, with a smooth cutoff centred on 570 eV and no spin–orbit coupling. The slab has 232 atoms and 101 Å², with vacuum beyond it and a dipole correction. Its crystals share one plane lattice, at which each bulk was relaxed along the normal. Each lead's outer planes keep that bulk's spacing, and the upper ones move as one block. The rest was relaxed with 8 k-points in the plane and 0.2 eV of Gaussian smearing, without spin.", "search": "The learned potentials PET-MAD-XS and PET-MAD proposed forms, in 1,080 relaxations and short anneals. Those varied each crystal's translation and twin, and the number of each lead's atoms at its face (by whole formula units), which come from or go to its bulk. The first, independent searches ended 0.01 and 0.02 J/m² over PET-MAD's lowest, and others went on from their forms, so a lower one may well exist. r²SCAN relaxed 6 forms, and the lowest that kept both leads' crystals whole is given. The faces, their terminations and orientation, and the repeat were chosen, and not searched. The interfaces were kept sharp, so mixing and reaction weren't tried.", "resistance": "Landauer transmission at zero bias between two semi-infinite perfect crystals, from plane-wave PAW DFT in our DFT code, in r²SCAN, PBEsol, LAK (the meta-GGA of Lebeda, Aschebrock and Kümmel) and PBEsol+SOC (with spin–orbit coupling), all on one structure. The junction's potential comes from a slab of 352 atoms, with about 15 Å or more of each crystal, k-points that span 38 Å or more, a Gaussian smearing of 0.1 eV and no search for lower electronic states. Each crystal's potential comes from a bulk run of its own. The plane waves fade out smoothly around 570 eV in r²SCAN, 360 eV in PBEsol, 570 eV in LAK and 360 eV in PBEsol+SOC. The conductance per area, G, is averaged over the electrons' energies at 300 K, with the atoms at rest, and is summed over 56 inequivalent k-points in r²SCAN, on a fixed mesh of 18×6. With G₁ and G₂ the perfect crystals' ballistic conductances, the specific resistance is 1/G − (1/G₁ + 1/G₂)/2, a formula that takes the arriving electrons' directions to be randomised. 1 fΩ m² is 10⁻¹⁵ Ω m².", "adhesion": "The work of adhesion parts two materials. A bare lead is left with a perfect, pure face, for which any atoms come from or go to its bulk, and a film stays on its other side. The stack has the same layers from both ends, so only its upper side was parted. Each half keeps the stack's plane lattice, and was shaken and relaxed by r²SCAN, with no search for reconstructions. The energies are single points with 16 k-points and 0.15 eV of smearing, extrapolated to none, each with a search for lower electronic states, which tries other magnetic orders in r²SCAN only. PBEsol and RPBE use r²SCAN's structures, scaled evenly to their own mean volume of the two leads."}, "checks_and_errors": {"resistance": "This method missed its lab check. On sharp joins of 27 pairs of elemental metals, the main method differed from the resistances measured in cold, mostly sputtered multilayers by a factor of 1.8 on average, with 16 too high, and several off by over threefold. A magnet counted by a quarter of the sum of its two spins' resistances. Without the 4 pairs that mix most in those samples the mean factor was 1.6. Where two pairs' measurements differ by over 75%, it ordered them rightly 83% of the time. Through a layer of h-BN it was many orders of magnitude under the one measurement, whose transferred sheet may not have been in clean contact. We found no usable measurement for a conducting liner, a residue or a compound's join. As a second code, SIESTA with TBtrans repeated 88 of our smaller junctions in PBEsol, on the same structures and by the same formula. Of those, 53 had a liner or residue, and 81 were drawn at random. It gave no result on 2 more. It hadn't finished 2 more. Our DFT code's whole resistance differed from SIESTA's by a median 1.9%, and by at most 17%.", "adhesion": "Works of adhesion missed our lab check, on 12 similar pairs, nearly all with Cu. Clean cells at 0 K differed from the measurements, most of which were made hot, by 99% of their size on average (10 too high).", "our_tests_of_these_stacks": "In 12 stacks, longer leads with refined k-points moved the resistance by under 4%, but by 9% through graphene. In eight, denser k-points moved the work by under 1%. Relaxing 4 Å more of each lead moved the work by up to 3%, and the resistance by up to 4% in six joins and by 5, 9 and 21% through three crystalline films. In 11 such stacks drawn at random, a search of twice the effort from another seed found a form over 0.01 J/m² lower once, by 0.08 J/m². The match matters more: Mo(001) | TiN(001) | Mo(001) had about three times the resistance and twice the adhesion with Mo[100] along TiN[110], atom for atom, as with their cube axes aligned, at 8:9 cells. ", "limits": "The film has no vacancies or grain boundaries, and its atoms are at rest, so it lacks a real film's own resistivity, and its resistance needn't rise with its thickness. A real liner is often amorphous, off its formula or oxidised. A small repeat has no widely spaced misfit dislocations, and fixes the crystals' orientation and strain."}, "layers_in_r²SCAN": {"lower PtSi": {"crystal": "MnP type", "axes_of_its_indices_A": [5.6, 3.6, 6.0], "surface_cells": 3, "principal_strains_in_the_plane_percent": [1.6, -1.2], "strain_along_the_normal_percent": -0.3}, "Ru": {"crystal": "hcp", "surface_cells": 16, "principal_strains_in_the_plane_percent": [2.6, -3.1], "height_from_its_lowest_atom_to_its_highest_A": 6.72, "mean_and_largest_distance_of_an_atom_from_its_crystal's_site_A": [0.08, 0.18], "least_angle_between_its_closest_rows_and_those_of_the_crystal_below_deg": 8}, "upper PtSi": {"crystal": "MnP type", "axes_of_its_indices_A": [5.6, 3.6, 6.0], "surface_cells": 3, "principal_strains_in_the_plane_percent": [1.6, -1.2], "strain_along_the_normal_percent": -0.3, "least_angle_between_its_closest_rows_and_those_of_the_crystal_below_deg": 8}, "atoms_added_to_the_lower_and_the_upper_lead's_perfect_face": [0, 0]}, "resistance": {"by_method": {"r²SCAN": {"specific_resistance_fOhm_m2": 3.63, "conductance_per_fOhm_m2": 0.1669, "perfect_crystal's_ballistic_conductance_per_fOhm_m2": 0.424, "percent_of_channels_reflected": 60.6, "change_in_the_resistance_on_every_other_k_point_percent": -5.9}, "PBEsol": {"specific_resistance_fOhm_m2": 3.58, "conductance_per_fOhm_m2": 0.1687, "perfect_crystal's_ballistic_conductance_per_fOhm_m2": 0.427, "percent_of_channels_reflected": 60.5, "change_in_the_resistance_on_every_other_k_point_percent": -4.2}, "LAK": {"specific_resistance_fOhm_m2": 3.66, "conductance_per_fOhm_m2": 0.1656, "perfect_crystal's_ballistic_conductance_per_fOhm_m2": 0.42, "percent_of_channels_reflected": 60.6, "change_in_the_resistance_on_every_other_k_point_percent": -4.8}, "PBEsol+SOC": {"specific_resistance_fOhm_m2": 4.04, "conductance_per_fOhm_m2": 0.1525, "perfect_crystal's_ballistic_conductance_per_fOhm_m2": 0.397, "percent_of_channels_reflected": 61.6, "change_in_the_resistance_on_every_other_k_point_percent": -3.5}}, "range_across_methods_as_percent_of_their_mean": 12.2, "what_it_adds_to_a_via_of_10_by_10_nm_in_r²SCAN_ohm": 36.3}, "adhesion": {"Ru | upper PtSi": {"work_of_adhesion_J_m2": {"r²SCAN": 3.47, "PBEsol": 3.72, "RPBE": 2.79}, "work_functions_of_the_parted_faces_in_r²SCAN_eV": {"lower half": 5.01, "upper half": 4.97}}}, "other_low_forms": [{"r²SCAN_energy_over_the_given_form_J_m2": 0.005, "atoms_added_to_the_lower_and_the_upper_lead's_perfect_face": [0, 2], "r²SCAN_specific_resistance_fOhm_m2": 3.55}], "with_copper_for_comparison": {"Cu(111) | 4 atomic planes of Ru(0001) | Cu(111)": {"specific_resistance_fOhm_m2": {"r²SCAN": 1.09, "PBEsol": 1.11, "LAK": 1.06}, "work_of_adhesion_J_m2": {"r²SCAN": 3.29, "PBEsol": 3.53, "RPBE": 2.54}}}, "bonds_and_charges_in_r²SCAN": {"lower PtSi | Ru": {"spacing_of_the_two_first_layers_A": 2.16, "their_ranges_of_heights_A": [0.48, 0.32], "pairs_of_the_two_materials": {"Si-Ru": {"shortest_A": 2.36, "within_3.07_A": {"per_nm2": 17.9, "mean_A": 2.52}}, "Pt-Ru": {"shortest_A": 2.63, "within_3.37_A": {"per_nm2": 16.9, "mean_A": 2.85}}}, "atoms_at_the_interface": {"lower PtSi": {"Pt": {"atoms": 6, "mean_bader_charge_e": -1.03}, "Si": {"atoms": 6, "mean_bader_charge_e": 0.88}}, "Ru": {"Ru": {"atoms": 16, "mean_bader_charge_e": -0.08}}}}, "Ru | upper PtSi": {"spacing_of_the_two_first_layers_A": 2.15, "their_ranges_of_heights_A": [0.33, 0.49], "pairs_of_the_two_materials": {"Ru-Si": {"shortest_A": 2.36, "within_3.07_A": {"per_nm2": 17.9, "mean_A": 2.52}}, "Ru-Pt": {"shortest_A": 2.63, "within_3.37_A": {"per_nm2": 17.9, "mean_A": 2.88}}}, "atoms_at_the_interface": {"Ru": {"Ru": {"atoms": 16, "mean_bader_charge_e": -0.08}}, "upper PtSi": {"Pt": {"atoms": 6, "mean_bader_charge_e": -1.03}, "Si": {"atoms": 6, "mean_bader_charge_e": 0.88}}}}, "the leads' deeper relaxed planes": {"lower PtSi": {"Pt": {"atoms": 18, "mean_bader_charge_e": -1.13}, "Si": {"atoms": 18, "mean_bader_charge_e": 1.23}}, "upper PtSi": {"Pt": {"atoms": 18, "mean_bader_charge_e": -1.14}, "Si": {"atoms": 18, "mean_bader_charge_e": 1.23}}}, "net_bader_charge_e_per_nm2": {"lower PtSi": 0.9, "Ru": -1.8, "upper PtSi": 0.9}}, "structure": {"about": "The relaxed slab. Its first 36 atoms and its next 36 are perfect crystal, which the lower and the upper lead continue.", "cell_A": [[5.5471, 0.0, 0.0], [0.0, 18.1478, 0.0], [0.0, 0.0, 47.0]], "atoms_A": [["Pt", 3.725, 0.674, 10.1], ["Pt", 3.725, 6.723, 10.1], ["Pt", 3.725, 12.773, 10.1], ["Pt", 0.952, 1.354, 10.1], ["Pt", 0.952, 7.403, 10.1], ["Pt", 0.952, 13.452, 10.1], ["Si", 4.75, 15.117, 10.1], ["Si", 4.75, 3.018, 10.1], ["Si", 4.75, 9.067, 10.1], ["Si", 1.976, 17.157, 10.1], ["Si", 1.976, 5.059, 10.1], ["Si", 1.976, 11.108, 10.1], ["Pt", 3.794, 16.477, 8.3], ["Pt", 3.794, 4.378, 8.3], ["Pt", 3.794, 10.427, 8.3], ["Pt", 1.02, 15.797, 8.3], ["Pt", 1.02, 3.699, 8.3], ["Pt", 1.02, 9.748, 8.3], ["Si", 2.769, 2.034, 8.3], ["Si", 2.769, 8.083, 8.3], ["Si", 2.769, 14.133, 8.3], ["Si", -0.005, -0.007, 8.3], ["Si", -0.005, 6.043, 8.3], ["Si", -0.005, 12.092, 8.3], ["Pt", 3.725, 0.674, 6.5], ["Pt", 3.725, 6.723, 6.5], ["Pt", 3.725, 12.773, 6.5], ["Pt", 0.952, 1.354, 6.5], ["Pt", 0.952, 7.403, 6.5], ["Pt", 0.952, 13.452, 6.5], ["Si", 4.75, 15.117, 6.5], ["Si", 4.75, 3.018, 6.5], ["Si", 4.75, 9.067, 6.5], ["Si", 1.976, 17.157, 6.5], ["Si", 1.976, 5.059, 6.5], ["Si", 1.976, 11.108, 6.5], ["Si", 4.76, 17.21, 35.127], ["Si", 4.76, 11.161, 35.127], ["Si", 4.76, 5.112, 35.127], ["Si", 1.986, 15.17, 35.127], ["Si", 1.986, 9.12, 35.127], ["Si", 1.986, 3.071, 35.127], ["Pt", 3.735, 1.407, 35.127], ["Pt", 3.735, 13.505, 35.127], ["Pt", 3.735, 7.456, 35.127], ["Pt", 0.961, 0.727, 35.127], ["Pt", 0.961, 12.825, 35.127], ["Pt", 0.961, 6.776, 35.127], ["Si", 2.779, 0.046, 36.927], ["Si", 2.779, 12.145, 36.927], ["Si", 2.779, 6.096, 36.927], ["Si", 0.005, 2.087, 36.927], ["Si", 0.005, 14.186, 36.927], ["Si", 0.005, 8.136, 36.927], ["Pt", 3.804, 15.85, 36.927], ["Pt", 3.804, 9.801, 36.927], ["Pt", 3.804, 3.752, 36.927], ["Pt", 1.03, 16.53, 36.927], ["Pt", 1.03, 10.48, 36.927], ["Pt", 1.03, 4.431, 36.927], ["Si", 4.76, 17.21, 38.726], ["Si", 4.76, 11.161, 38.726], ["Si", 4.76, 5.112, 38.726], ["Si", 1.986, 15.17, 38.726], ["Si", 1.986, 9.12, 38.726], ["Si", 1.986, 3.071, 38.726], ["Pt", 3.735, 1.407, 38.726], ["Pt", 3.735, 13.505, 38.726], ["Pt", 3.735, 7.456, 38.726], ["Pt", 0.961, 0.727, 38.726], ["Pt", 0.961, 12.825, 38.726], ["Pt", 0.961, 6.776, 38.726], ["Pt", 3.926, 0.744, 17.092], ["Pt", 3.897, 6.769, 17.168], ["Pt", 3.478, 12.55, 17.039], ["Pt", 1.143, 1.28, 17.135], ["Pt", 1.128, 7.341, 17.117], ["Pt", 0.719, 13.699, 17.077], ["Si", 4.167, 14.914, 17.516], ["Si", 4.953, 3.06, 17.405], ["Si", 5.046, 9.203, 17.477], ["Si", 2.33, 17.049, 17.488], ["Si", 2.134, 5.022, 17.397], ["Si", 1.389, 11.302, 17.523], ["Pt", 3.737, 16.393, 15.551], ["Pt", 3.816, 4.364, 15.509], ["Pt", 3.731, 10.315, 15.355], ["Pt", 0.944, 15.893, 15.315], ["Pt", 1.042, 3.716, 15.508], ["Pt", 0.97, 9.835, 15.564], ["Si", 2.82, 2.064, 15.499], ["Si", 2.802, 8.105, 15.529], ["Si", 2.601, 14.123, 15.495], ["Si", 0.034, 18.11, 15.5], ["Si", 0.039, 6.022, 15.509], ["Si", 5.385, 12.122, 15.512], ["Pt", 3.762, 0.681, 13.681], ["Pt", 3.757, 6.716, 13.679], ["Pt", 3.664, 12.788, 13.69], ["Pt", 0.987, 1.369, 13.667], ["Pt", 0.986, 7.402, 13.69], ["Pt", 0.892, 13.426, 13.672], ["Si", 4.705, 15.115, 13.714], ["Si", 4.775, 3.023, 13.716], ["Si", 4.766, 9.031, 13.676], ["Si", 1.992, 17.2, 13.663], ["Si", 2.005, 5.062, 13.718], ["Si", 1.931, 11.1, 13.723], ["Pt", 3.782, 16.476, 11.905], ["Pt", 3.796, 4.365, 11.902], ["Pt", 3.775, 10.414, 11.894], ["Pt", 1.003, 15.809, 11.884], ["Pt", 1.022, 3.72, 11.907], ["Pt", 1.006, 9.747, 11.905], ["Si", 2.773, 2.041, 11.896], ["Si", 2.767, 8.079, 11.903], ["Si", 2.744, 14.136, 11.889], ["Si", 5.541, -0.003, 11.899], ["Si", -0.001, 6.044, 11.902], ["Si", 5.514, 12.082, 11.883], ["Ru", 1.218, 13.063, 19.579], ["Ru", 3.999, 13.124, 19.561], ["Ru", 5.355, 10.849, 19.359], ["Ru", 2.693, 10.88, 19.449], ["Ru", 3.931, 8.532, 19.465], ["Ru", 1.173, 8.604, 19.525], ["Ru", 2.474, 6.362, 19.504], ["Ru", 5.406, 6.345, 19.472], ["Ru", 1.168, 4.017, 19.329], ["Ru", 3.907, 4.122, 19.255], ["Ru", 5.256, 1.734, 19.465], ["Ru", 2.628, 1.767, 19.455], ["Ru", 3.972, 17.625, 19.505], ["Ru", 1.12, 17.703, 19.402], ["Ru", 2.543, 15.367, 19.286], ["Ru", 5.452, 15.38, 19.453], ["Ru", 5.346, 12.38, 21.611], ["Ru", 2.623, 12.366, 21.59], ["Ru", 3.969, 10.101, 21.606], ["Ru", 1.192, 10.165, 21.592], ["Ru", 2.531, 7.879, 21.601], ["Ru", 5.354, 7.866, 21.548], ["Ru", 1.148, 5.538, 21.528], ["Ru", 3.958, 5.602, 21.54], ["Ru", 5.289, 3.33, 21.503], ["Ru", 2.603, 3.344, 21.476], ["Ru", 3.936, 1.018, 21.555], ["Ru", 1.208, 1.084, 21.518], ["Ru", 2.531, 16.902, 21.531], ["Ru", 5.381, 16.923, 21.558], ["Ru", 1.22, 14.643, 21.594], ["Ru", 3.963, 14.719, 21.543], ["Ru", 1.21, 13.101, 23.71], ["Ru", 3.939, 13.167, 23.672], ["Ru", 5.289, 10.855, 23.725], ["Ru", 2.604, 10.84, 23.752], ["Ru", 3.961, 8.583, 23.687], ["Ru", 1.15, 8.647, 23.7], ["Ru", 2.534, 6.306, 23.626], ["Ru", 5.353, 6.316, 23.682], ["Ru", 1.197, 4.022, 23.635], ["Ru", 3.966, 4.083, 23.621], ["Ru", 5.348, 1.805, 23.618], ["Ru", 2.623, 1.819, 23.638], ["Ru", 3.964, 17.616, 23.686], ["Ru", 1.22, 17.689, 23.634], ["Ru", 2.531, 15.43, 23.698], ["Ru", 5.382, 15.41, 23.667], ["Ru", 5.261, 12.452, 25.762], ["Ru", 2.635, 12.419, 25.773], ["Ru", 3.909, 10.065, 25.976], ["Ru", 1.17, 10.168, 25.9], ["Ru", 2.482, 7.824, 25.723], ["Ru", 5.411, 7.84, 25.754], ["Ru", 1.175, 5.583, 25.704], ["Ru", 3.933, 5.653, 25.77], ["Ru", 5.362, 3.335, 25.859], ["Ru", 2.698, 3.306, 25.779], ["Ru", 4.001, 1.061, 25.668], ["Ru", 1.225, 1.124, 25.65], ["Ru", 2.547, 16.967, 25.941], ["Ru", 5.454, 16.954, 25.773], ["Ru", 1.126, 14.631, 25.824], ["Ru", 3.977, 14.709, 25.724], ["Pt", 1.137, 6.847, 28.11], ["Pt", 1.149, 12.901, 28.092], ["Pt", 0.726, 0.481, 28.15], ["Pt", 3.905, 7.419, 28.061], ["Pt", 3.932, 13.439, 28.134], ["Pt", 3.483, 1.633, 28.19], ["Si", 1.391, 2.881, 27.702], ["Si", 2.143, 9.166, 27.829], ["Si", 2.331, 15.281, 27.743], ["Si", 5.06, 4.981, 27.747], ["Si", 4.963, 11.123, 27.82], ["Si", 4.172, 17.418, 27.711], ["Pt", 0.978, 4.346, 29.665], ["Pt", 1.05, 10.466, 29.724], ["Pt", 0.953, 16.434, 29.911], ["Pt", 3.739, 3.868, 29.871], ["Pt", 3.824, 9.821, 29.716], ["Pt", 3.745, 15.937, 29.674], ["Si", 0.048, 8.162, 29.72], ["Si", 0.041, 14.219, 29.727], ["Si", 5.392, 2.059, 29.714], ["Si", 2.809, 6.079, 29.697], ["Si", 2.827, 12.119, 29.728], ["Si", 2.607, 0.059, 29.732], ["Pt", 0.995, 6.779, 31.54], ["Pt", 0.995, 12.813, 31.561], ["Pt", 0.899, 0.755, 31.554], ["Pt", 3.767, 7.466, 31.545], ["Pt", 3.771, 13.501, 31.544], ["Pt", 3.673, 1.393, 31.535], ["Si", 1.94, 3.082, 31.506], ["Si", 2.014, 9.121, 31.511], ["Si", 2.001, 15.131, 31.564], ["Si", 4.775, 5.151, 31.55], ["Si", 4.783, 11.161, 31.51], ["Si", 4.713, 17.214, 31.51], ["Pt", 1.018, 4.435, 33.326], ["Pt", 1.032, 10.462, 33.325], ["Pt", 1.012, 16.52, 33.345], ["Pt", 3.785, 3.767, 33.329], ["Pt", 3.805, 9.816, 33.32], ["Pt", 3.79, 15.854, 33.318], ["Si", 0.008, 8.137, 33.326], ["Si", 0.002, 14.184, 33.329], ["Si", 5.524, 2.1, 33.344], ["Si", 2.777, 6.102, 33.322], ["Si", 2.783, 12.14, 33.33], ["Si", 2.752, 0.046, 33.337]]}, "run_times": ["r²SCAN relaxation of a bulk crystal, in our DFT code (8 atoms): 27 s on 16 vCPUs (AMD EPYC).", "r²SCAN relaxation of a bulk crystal, in our DFT code (2 atoms): 9 s on 8 vCPUs (AMD EPYC).", "r²SCAN relaxation of the bulk crystals on their common plane lattice, in our DFT code (8 atoms): 57 s on 16 vCPUs (AMD EPYC 9R45).", "search for the stack's forms with the learned potentials PET-MAD-XS and PET-MAD, 6 runs (232 atoms): 1,011 to 1,607 s each on 16 vCPUs (AMD EPYC, Intel Xeon).", "r²SCAN relaxation of the stack, in our DFT code, 6 runs (232 to 240 atoms): 52 to 88 s each on one H100.", "r²SCAN single point of a strained bulk crystal, in our DFT code (8 atoms): 173 s on 16 vCPUs (Intel Xeon).", "r²SCAN single point, in our DFT code, 4 runs (84 to 234 atoms): 52 to 168 s each on one H100.", "r²SCAN relaxation of one of the parted halves, in our DFT code (148 atoms): 749 s on 32 vCPUs (AMD EPYC 9755).", "PBEsol relaxation of a bulk crystal, in our DFT code (8 atoms): 21 s on 16 vCPUs (AMD EPYC).", "PBEsol single point, in our DFT code, 2 runs (148 to 232 atoms): 57 to 84 s each on one H100.", "RPBE relaxation of a bulk crystal, in our DFT code (8 atoms): 25 s on 16 vCPUs (AMD EPYC).", "RPBE single point, in our DFT code, 2 runs (148 to 232 atoms): 68 to 78 s each on one H100.", "r²SCAN relaxation of one of the parted halves, in our DFT code (84 atoms): 287 s on 16 vCPUs (Intel Xeon).", "r²SCAN single point, in our DFT code, in which at least one calculation stopped for want of memory: 707 s on 16 vCPUs (AMD EPYC).", "PBEsol single point, in our DFT code (84 atoms): 1,385 s on 16 vCPUs (Intel Xeon).", "RPBE single point, in our DFT code (84 atoms): 1,770 s on 16 vCPUs (Intel Xeon).", "r²SCAN transmission in our DFT code, 2 runs (352 to 354 atoms): 298 to 304 s each on one H100.", "PBEsol transmission in our DFT code (352 atoms): 174 s on one H100.", "LAK transmission in our DFT code (352 atoms): 314 s on one H100.", "transmission in our DFT code, with no result as it ran out of memory: 189 s on one H100.", "PBEsol+SOC transmission in our DFT code, in which at least one calculation stopped for want of memory: 10 s on 32 vCPUs (Intel Xeon).", "PBEsol+SOC transmission in our DFT code (352 atoms): 1,479 s on one H100."]}